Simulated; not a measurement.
{"formula": "ZnNiP4O12", "space_group": "C2/c", "property": "Bader charges", "method": {"name": "r²SCAN+U (U = 2.4 eV on Ni), with Bader's analysis of the density", "program": "our DFT code", "known_error": "In our tests on over 100 crystals, our DFT code's and VASP's mean charges of an element differed by 0.01 e in the median, and by about 0.3 e at most, in perchlorates, where our DFT code's match a calculation with all the electrons."}, "notes": ["Sites are numbered by element in the order of the structure's list, and are given only where an element's atoms differ by 0.05 e or more.", "A Bader charge is not an oxidation state: in a salt it's usually smaller, and in an alloy it also counts how the atoms share the space.", "Our own script averages the atoms' charges, and gives any maximum of the density on a bond between two like atoms of a non-metal or metalloid to those atoms.", "The remaining notes are on the crystal's structure and ground state.", "In our tests on oxides of divalent Mn or Ni, the gap in r²SCAN with a U was mostly too narrow, by up to 1.8 eV.", "r²SCAN+U can choose the wrong magnetic order, or give one to a crystal that really has none."], "structure": {"cell": {"a": 11.699, "b": 8.265, "c": 9.898, "beta": 118.55}, "sites": [["Zn", "4e", 0, 0.5515, 0.25], ["Ni", "4c", 0.25, 0.25, 0], ["P", "8f", 0.0098, 0.2374, 0.4776], ["P", "8f", 0.1967, 0.0071, 0.6981], ["O", "8f", 0.0337, 0.3809, 0.4073], ["O", "8f", 0.0498, 0.2562, 0.9174], ["O", "8f", 0.0751, 0.1093, 0.1537], ["O", "8f", 0.1445, 0.1432, 0.5675], ["O", "8f", 0.2019, 0.4149, 0.8234], ["O", "8f", 0.2347, 0.0751, 0.8508]], "relaxed_in": "r²SCAN+U (U = 2.4 eV on Ni)", "starting_structure": "a calculated one from the Materials Project"}, "values": {"mean_charges_e": {"Zn": 1.51, "Ni": 1.46, "P": 3.89, "O": -1.54}, "charges_of_unlike_sites_e": {"O1": -1.52, "O2": -1.51, "O3": -1.61, "O4": -1.6, "O5": -1.51, "O6": -1.52}, "mean_basin_volumes_Å3": {"Zn": 8.7, "Ni": 8.7, "P": 2.8, "O": 15.1}}, "ground_state": {"method": "r²SCAN+U", "program": "our DFT code", "energy_above_hull_meV_per_atom": 1, "magnetic_order": "antiferromagnetic"}, "run_times": {"this_property": ["Our DFT code, r²SCAN+U single point with Bader charges (36 atoms, 100 k-points, spin-polarised): 86 s on 16 vCPUs (AMD EPYC)."]}}